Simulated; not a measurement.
{"formula": "MgNiSb", "space_group": "F-43m", "property": "Mössbauer parameters", "of": {"nucleus": "121Sb"}, "method": {"name": "r²SCAN", "program": "dft", "known_error": "In our tests its isomer shifts missed 16 measured ones by 0.5 mm/s on average, and its quadrupole couplings missed 83 measured ones of various elements, three of them Sb's, by 10% in the median."}, "notes": ["The parameters are for atoms at rest.", "The isomer shift is against InSb, from the density at the nucleus by a straight line that is fitted to measured shifts. In our tests that line put InSb itself at +0.47 mm/s, and not at zero. How well it ranks similar crystals hasn't been tested.", "The values leave out spin–orbit coupling."], "structure": {"cell": {"a": 6.033}, "sites": [["Mg", "4a", 0, 0, 0], ["Ni", "4c", 0.25, 0.25, 0.25], ["Sb", "4b", 0.5, 0.5, 0.5]], "relaxed_in": "r²SCAN", "starting_structure": "a calculated one from the Materials Project"}, "values": {"sites": {"Sb": {"isomer_shift_mm_per_s": 1.85, "quadrupole_coupling_mm_per_s": 0}}}, "ground_state": {"method": "r²SCAN", "program": "dft", "energy_above_hull_meV_per_atom": 0, "magnetic_order": "none"}, "notes_on_the_results": {"notes": ["By Löwdin's projections, Sb's valence shell holds 1.73 s and 4.22 p electrons. These counts move charge from anions to cations, so they compare only between sites with like neighbours, and to about 0.03 electron. In a few test crystals an s electron was worth about −19 mm/s of shift, and a p electron +1."]}, "run_times": {"this_property": ["r²SCAN single point with electric field gradients, 2 runs (3 atoms): 14 s (19×19×19 k-mesh) and 27 s (26×26×26 k-mesh) on 4 vCPUs (Intel Xeon).", "r²SCAN single point (3 atoms, 16×16×16 k-mesh): 10 s on 4 vCPUs (Intel Xeon).", "Together these used 3.4 vCPU-minutes."]}}